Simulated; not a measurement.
{"material": "amorphous Ge₅₀Te₃₅Se₁₅", "family": "selector and phase-change alloys", "design": {"base": "Ge", "second": "Se", "second_percent": 15, "third": "Te", "third_percent": 35, "fourth": null, "fourth_percent": 0}, "nominal_atomic_percent": {"Ge": 50.0, "Se": 15.0, "Te": 35.0}, "method": "One cell of this glass, which learned potentials quenched from the melt and DFT then relaxed. One cell's values scatter about the glass's. The melts were cooled under a load, which was chosen to bring six trial glasses near their measured densities. So fast a quench leaves more disorder than a real glass has, and the composition may really crystallise or unmix. VASP then calculated the cells in r²SCAN+rVV10 at one k-point, without spin. A cell counts as relaxed if no force is over 0.15 eV/Å. A learned potential proposes how the ions follow a strain or a field, and directions in which it slides are pinned. That can leave one cell's modulus a fifth too high. The moduli are Voigt's averages, an upper bound. Neighbours are counted within 0.4 Å of the sum of their covalent radii but not across four-membered rings, and their means are over the atoms. The mean bond length averages each kind of bond's median. The formation energy is from the elements' crystals and molecules, whose runs had their own cutoff and k-meshes, with no correction. The electrons' responses are plain r²SCAN's. The spectrum is of independent electrons on a finer mesh, with the empty bands raised by HSE06's shift. Tauc's line is fitted where α is 100,000 to 400,000 per cm. The index is at 1550 nm, from that spectrum alone. The index leaves out the defects' absorption, below the Tauc gap or under 0.25 eV in r²SCAN. A nearly gapless cell's index can be a fifth from the others'.", "check_against_measurements": {"summary": "Against measurements on chalcogenide films and glasses, this method's mean error, and its root-mean-square error in a change, were: density 3% low and 4% (32 cases, and 1 with no value); Young's modulus 14% low and 20% (32 cases); index 7% high and 11% (18 cases); dielectric constant κ 4% high and 24% (8 cases, and 2 with no value); Tauc gap 22% low and 29% (27 cases). Over amorphous materials of all sorts, they were 1% high and 2% for 50 bond lengths, and 1% high and 13% for 53 coordination numbers. Between like materials the Tauc gap did no better than predicting no change. There were too few cases to judge dielectric constant κ. No formation energy or thermal conductivity was compared.", "properties": {"density": {"bar": "met", "least_change_taken_as_resolved": "10%"}, "Young's modulus": {"bar": "missed, with an error in a change of 20%, against a bar of 13% and 44% for predicting no change", "least_change_taken_as_resolved": "22%"}, "refractive index": {"bar": "missed, with an error in a change of 11%, against a bar of 3.5% and 22% for predicting no change", "least_change_taken_as_resolved": "13%"}, "mean bond length": {"bar": "missed, with an error in a change of 2.7% among films, against a bar of 2% and 22% for predicting no change", "least_change_taken_as_resolved": "4%"}, "mean coordination number": {"bar": "missed, with an error in a change of 13% (15% among films), against a bar of 10% and 69% for predicting no change", "least_change_taken_as_resolved": "17%"}}, "failed": {"Tauc gap, between like materials": "an error in a change of 29%, against a bar of 9% and 24% for predicting no change"}}, "atoms_in_the_cell": {"Ge": 50, "Se": 15, "Te": 35}, "density_g_per_cm3": 5.294, "youngs_modulus_gpa": 29.967, "mean_coordination": 3.0, "mean_bond_length_angstrom": 2.64, "formation_energy_ev_per_atom": 0.017, "bulk_modulus_gpa": 20.79, "shear_modulus_gpa": 11.894, "failures": [], "structure_from_the_learned_potential": {"cubic_cell_side_angstrom": 14.261, "positions_angstrom": {"Ge": [[6.658, 10.447, 3.311], [3.247, 9.394, 4.118], [8.449, 2.124, 2.84], [7.514, 11.946, 10.726], [1.641, 4.61, 11.34], [2.496, 12.283, 4.828], [0.112, 0.64, 0.036], [5.093, 7.189, 1.805], [12.286, 2.009, 2.812], [3.77, 12.078, 10.727], [12.337, 6.453, 9.752], [3.807, 8.295, 13.889], [11.89, 8.892, 5.645], [11.688, 8.814, 9.816], [1.658, 5.404, 2.798], [1.785, 0.455, 1.84], [0.089, 8.583, 0.515], [8.502, 13.567, 5.433], [1.355, 4.718, 8.799], [11.767, 8.155, 0.209], [11.962, 2.848, 12.917], [13.722, 7.33, 6.102], [11.488, 11.911, 8.058], [1.469, 12.669, 8.442], [5.515, 14.141, 1.787], [2.581, 2.827, 2.235], [10.45, 8.429, 3.577], [8.308, 3.512, 4.986], [10.74, 0.662, 13.297], [11.966, 3.667, 6.75], [5.622, 11.451, 7.279], [13.311, 0.591, 10.498], [8.014, 6.269, 7.439], [4.219, 3.466, 7.25], [5.502, 9.004, 9.791], [9.907, 12.086, 2.19], [6.843, 13.477, 14.08], [14.223, 7.002, 3.7], [7.911, 3.981, 8.519], [0.844, 11.219, 6.476], [7.898, 4.977, 13.372], [4.808, 2.231, 1.312], [10.29, 5.377, 10.734], [12.559, 11.331, 12.123], [4.756, 13.746, 12.636], [1.343, 8.583, 10.773], [1.317, 1.454, 5.843], [13.427, 5.454, 7.731], [5.141, 6.206, 9.193], [10.586, 1.288, 7.366]], "Se": [[10.384, 3.29, 1.934], [13.577, 10.31, 9.958], [7.356, 10.347, 8.797], [12.971, 2.939, 10.714], [3.773, 10.404, 8.641], [8.105, 2.082, 6.956], [4.363, 9.651, 1.833], [9.749, 3.239, 9.853], [10.669, 4.886, 13.102], [1.98, 2.457, 8.266], [3.02, 13.756, 6.818], [11.41, 10.044, 1.932], [9.351, 13.16, 7.796], [3.186, 5.772, 7.539], [0.699, 13.669, 3.683]], "Te": [[10.928, 0.485, 4.786], [5.696, 13.791, 9.812], [12.158, 13.665, 0.811], [3.377, 12.885, 0.852], [5.593, 13.066, 4.119], [3.656, 6.463, 11.428], [11.992, 6.428, 2.41], [8.234, 1.311, 13.338], [13.47, 0.017, 7.976], [8.075, 11.278, 0.369], [4.798, 2.12, 12.971], [10.104, 5.376, 5.72], [5.724, 9.221, 5.636], [5.656, 3.502, 9.722], [1.751, 6.488, 0.376], [10.244, 9.173, 7.659], [7.587, 7.473, 2.791], [9.068, 11.046, 4.568], [1.047, 14.104, 11.973], [12.627, 11.442, 5.553], [3.594, 2.321, 4.58], [1.573, 10.039, 13.11], [8.113, 6.744, 11.006], [1.468, 8.727, 6.94], [0.544, 9.5, 2.96], [8.209, 7.475, 0.056], [13.947, 3.224, 0.28], [6.35, 5.139, 5.634], [11.09, 13.529, 11.067], [13.966, 6.548, 11.787], [10.322, 9.772, 11.792], [5.594, 10.382, 12.136], [6.62, 4.0, 1.86], [3.64, 6.613, 4.026], [13.681, 3.594, 4.728]]}}, "structure_relaxed_by_dft": {"cubic_cell_side_angstrom": 14.279, "positions_angstrom": {"Ge": [[6.712, 10.219, 3.442], [3.206, 9.291, 3.914], [8.252, 2.064, 2.744], [7.385, 12.257, 10.904], [1.654, 4.66, 11.353], [2.646, 12.511, 4.956], [14.183, 0.729, 0.05], [5.207, 7.136, 1.622], [12.192, 1.994, 2.787], [3.648, 11.966, 10.543], [12.332, 6.522, 9.761], [3.837, 8.52, 13.756], [12.037, 8.784, 5.563], [11.661, 8.879, 9.778], [1.897, 5.37, 2.689], [1.544, 0.668, 1.945], [0.247, 8.449, 0.559], [8.576, 13.601, 5.193], [1.261, 4.597, 8.849], [11.982, 8.117, 0.117], [11.885, 2.924, 12.859], [13.858, 7.236, 6.173], [11.445, 11.842, 7.966], [1.494, 12.634, 8.532], [5.495, 14.27, 1.919], [2.646, 2.89, 2.527], [10.624, 8.453, 3.406], [8.169, 3.388, 4.996], [10.567, 0.797, 13.273], [11.807, 3.746, 6.717], [5.981, 11.341, 7.237], [13.304, 0.558, 10.533], [8.068, 6.349, 7.247], [4.333, 3.263, 7.528], [5.776, 9.035, 9.823], [9.962, 11.926, 1.94], [6.721, 13.564, 14.083], [14.149, 6.268, 3.865], [8.003, 4.093, 8.507], [1.024, 11.108, 6.556], [7.888, 5.036, 13.29], [4.755, 2.334, 1.335], [10.292, 5.464, 10.756], [12.515, 11.443, 12.072], [4.502, 13.749, 12.685], [1.389, 8.544, 10.714], [1.401, 1.47, 6.22], [13.365, 5.394, 7.797], [4.965, 6.359, 8.861], [10.603, 1.311, 7.45]], "Se": [[10.234, 3.271, 2.01], [13.501, 10.423, 9.929], [7.618, 10.552, 9.036], [13.026, 2.925, 10.706], [3.99, 10.408, 8.536], [8.14, 2.062, 7.073], [4.45, 9.629, 1.653], [9.726, 3.279, 9.988], [10.66, 5.006, 13.125], [1.996, 2.321, 8.634], [3.025, 13.868, 7.01], [11.694, 10.096, 1.799], [9.308, 13.124, 7.535], [3.031, 5.459, 7.4], [0.759, 13.76, 3.895]], "Te": [[11.067, 0.431, 4.829], [5.492, 13.904, 9.888], [11.889, 13.777, 0.851], [3.227, 13.138, 1.065], [5.435, 13.155, 4.351], [3.591, 6.646, 11.214], [12.051, 6.306, 2.236], [8.039, 1.445, 13.254], [13.477, 14.136, 8.007], [8.002, 11.32, 0.234], [4.606, 2.172, 13.012], [9.992, 5.34, 5.457], [6.119, 9.005, 5.836], [5.753, 3.897, 9.888], [1.918, 6.369, 0.273], [10.271, 9.053, 7.524], [7.612, 7.56, 2.763], [9.2, 11.066, 4.39], [1.0, 14.072, 12.088], [12.845, 11.327, 5.556], [3.651, 2.328, 4.823], [1.523, 10.044, 13.117], [8.119, 6.872, 11.022], [1.663, 8.6, 6.913], [0.637, 9.153, 3.074], [8.131, 7.575, 14.205], [13.869, 3.337, 0.197], [6.22, 4.975, 5.794], [10.96, 13.693, 11.034], [13.969, 6.589, 11.809], [10.331, 9.81, 11.801], [5.504, 10.444, 12.157], [6.609, 4.067, 1.843], [3.814, 6.618, 3.981], [13.605, 3.623, 4.726]]}}, "run_times": ["melt and quench on a learned NEP in LAMMPS, and an anneal on PET-MAD-S 1.6, 6 runs (100 atoms): 893 to 1,124 s each on 4 vCPUs (AMD EPYC, Intel Xeon).", "r²SCAN+rVV10 relaxation in VASP, 6 runs (100 atoms): 463 to 1,796 s each on 16 vCPUs (AMD EPYC, Intel Xeon).", "r²SCAN response to a field in VASP, with no result, 3 runs: 60 to 95 s each on 16 vCPUs (AMD EPYC, Intel Xeon).", "r²SCAN+rVV10 elastic constants in VASP, 6 runs (100 atoms): 986 to 1,498 s each on 16 vCPUs (AMD EPYC, Intel Xeon).", "HSE06 levels in VASP, 4 runs (100 atoms): 179 to 280 s each on 16 vCPUs (AMD EPYC).", "r²SCAN optical spectrum in VASP, 4 runs (100 atoms): 468 to 757 s each on 16 vCPUs (AMD EPYC, Intel Xeon).", "r²SCAN response to a field in VASP (100 atoms): 3,998 s on 16 vCPUs (AMD EPYC).", "r²SCAN+rVV10 force constants in VASP (100 atoms): 620 s on 16 vCPUs (AMD EPYC)."]}